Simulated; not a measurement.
{"formula": "C2H3CuN4S", "space_group": "P2_1/c", "property": "surface energy and band edges", "of": {"face": "(1 0 1)", "termination": "H (out of NH), with H (out of NH) at 0.59 Å, C (out of CHS) at 0.88 Å, HS (out of CHS) at 1.40 Å, N (out of NH) at 1.73 Å, CuCN at 1.97 Å, N at 2.25 Å, N (out of NH) at 2.40 Å and NH at 2.67 Å beneath it as cut"}, "method": {"name": "r²SCAN+rVV10 on a slab, with HSE06 for the band edges that are marked so", "program": "dft", "known_error": "In our tests on ten faces, ionisation energies were on average 0.4 eV off in HSE06 and 0.8 in r²SCAN, and up to 1.1 and 1.7 too low (MgO), and seven faces' affinities 0.3 and 0.4 eV off on average, and up to 0.9 and 1.2; the surface energy is untested."}, "notes": ["Layers, chains or molecules can stay where the learned potential left them, with forces under the limit, so the outer atoms' moves are unsure.", "The cut isn't flat, but goes round some atoms.", "The cut breaks 2.4 Cu–N (2.07 Å) bonds per nm², for the two new faces together.", "The slab is bare and stoichiometric. A learned potential (PET-OMat) chose its cut and starting positions, from which r²SCAN+rVV10 relaxed it, with its middle held. A reconstruction may have been missed.", "The remaining notes are on the crystal's structure and ground state.", "r²SCAN+rVV10 puts Cu's and Ag's filled d levels too high, so such a compound's gap is typically 0.6 to 1.1 eV too narrow, and can close."], "values": {"surface_energy_J_per_m2": 0.22, "ionisation_energy_eV": 4.4, "electron_affinity_eV": 2.15, "ionisation_energy_hse06_eV": 5.16, "electron_affinity_hse06_eV": 1.64, "gap_at_face_eV": 2.25, "tensile_surface_stress_averaged_over_directions_N_per_m": 0.0, "outer_atoms_move_out_from_slab_middle_A": {"H": 0.09}}, "structure": {"cell": {"a": 8.516, "b": 4.867, "c": 11.864, "beta": 113.51}, "sites": [["Cu", "4e", 0.0162, 0.0057, 0.3436], ["C", "4e", 0.2009, 0.498, 0.6498], ["C", "4e", 0.4381, 0.2397, 0.6164], ["N", "4e", 0.1067, 0.7169, 0.5932], ["N", "4e", 0.1546, 0.7161, 0.0005], ["N", "4e", 0.274, 0.6232, 0.4986], ["N", "4e", 0.3054, 0.0551, 0.091], ["H", "4e", 0.42, 0.1361, 0.5309], ["H", "4e", 0.4251, 0.0945, 0.6817], ["H", "4e", 0.4364, 0.662, 0.3468], ["S", "4e", 0.1938, 0.1953, 0.2693]], "relaxed_in": "r²SCAN+rVV10", "starting_structure": "a measured one from the Crystallography Open Database", "slab": {"atoms": 132, "thickness_A": 16.2, "surface_cell": {"a": 4.87, "b": 17.14, "gamma": 90.0}}}, "ground_state": {"method": "r²SCAN+rVV10", "program": "dft", "energy_above_hull_meV_per_atom": 286, "magnetic_order": "none"}, "notes_on_the_results": {"notes": ["The remaining notes are on the crystal's structure and ground state.", "Its volume ends 6% smaller than in the measured structure from which it began. The calculation leaves out thermal and zero-point expansion."]}, "run_times": {"this_property": ["The learned potential PET-OMat, first guess at the structure, which DFT may not use (44 atoms): 18 s on 4 vCPUs (AMD EPYC).", "The learned potential PET-OMat, screening and relaxations of candidate slabs, 4 runs: from 3.1 min (at most 128 atoms, 1 face) to 19 min (at most 200 atoms, 8 faces) on 16 vCPUs (AMD EPYC), summing to 34 min.", "r²SCAN+rVV10 relaxation in a fixed cell, 6 runs (cell with vacuum): from 17 s (44 atoms, 8 k-points, 9 steps) to 1.7 min (132 atoms, 4 k-points, 11 steps) on 16 vCPUs, summing to 6.1 min.", "r²SCAN+rVV10 single point, 12 runs: from 12 s (44 atoms, 45 k-points) to 84 s (132 atoms, 10 k-points, cell with vacuum) on 16 vCPUs, summing to 5.8 min.", "r²SCAN+rVV10 single point with band energies, 5 runs: from 8 s (44 atoms, 18 k-points, bands at 1 k-point) to 1.9 min (132 atoms, 10 k-points, bands at 18 k-points, cell with vacuum) on 16 vCPUs, summing to 4.5 min.", "HSE06 single point with band energies (44 atoms, 30 k-points, bands at 4 k-points): 2.0 min on 16 vCPUs (Intel Xeon).", "HSE06 single point, 3 runs (cell with vacuum): from 52 s (44 atoms, 6 k-points) to 7.2 min (88 atoms, 6 k-points) on 16 vCPUs, summing to 9.2 min.", "Together these used 17 vCPU-hours.", "These runs were for 3 cuts of its faces together."]}}